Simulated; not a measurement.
{"step": "C2H2* → 2 CH*", "face": "HfSi(210)", "about": "Part of a network of reactions for the thermal atomic layer deposition of HfSi on itself. The slab was cut from the crystal at rev-vdW-DF2's lattice (a = 6.878, b = 3.778, c = 5.234 Å), and is 6.0 Å thick, with its lowest 42% of atoms held and Si outermost. In rev-vdW-DF2 it had the lowest surface energy of 39 endings of 9 low-index faces that aren't polar, each in its smallest cell, at chemical potentials midway between those of the film's equilibria with its two neighbouring solids. In rev-vdW-DF2's tests of this slab with Cl, CO and an adatom, a finer k-mesh than the energies' moved an energy of adsorption by up to 0.004 eV (0.2%), a wider cell (where the site was the same) by 0.009 eV (0.5%), and more held layers by 0.07 eV (4.1%), where the percentages are of those energies' mean size.", "method": "Plane-wave PAW DFT in our DFT code. rev-vdW-DF2 made the structures and vibrations, from starts that learned potentials proposed, and r²SCAN+rVV10, optB88-vdW and RPBE are single points on those structures. optB88-vdW is close kin to rev-vdW-DF2, so their agreement shows little, and RPBE has no dispersion, so it binds large fragments too weakly. A star marks what is adsorbed. Each fragment is alone in its cell on a clean face, where a film that grows is crowded and rough. Energies are electronic, with no zero-point energy unless they say so. The slab is Hf24Si24, with its lowest 20 atoms held, in a cell of 1.07 nm² by 22.5 Å, with a dipole correction. Its k-mesh is 2×2 shifted for structures and 3×3 for energies, which are extrapolated from a Gaussian smearing of 0.2 eV. Each energy had a search for lower electronic states. rev-vdW-DF2's also tested for a magnet, and the other methods have spin only where it found one. Wavenumbers are with the slab held still, so by the reduced mass the stretch of a bond to one of its atoms is too low, by up to about half where that atom is much the lighter. Reactants and products are each at their lowest found, and apart, from runs that aren't among those timed here. Free molecules and solids were relaxed in rev-vdW-DF2 too, in cells and meshes of their own, and each method has one cutoff for them and the slab. Atoms count as bonded within 1.22 times the sum of their covalent radii plus 0.1 Å, and hollows of different stacking aren't told apart.", "search": "The learned potential PET-MAD began 18 scans and 40 guesses with the bonds half made, and refined the lowest, which it also tried at 24 other places. Another learned potential climbed from 32 copies of the lowest tops. DFT tried 3 of the lowest paths, and a lower one may exist. Moves between sites and conformers are taken to be faster than the step. One calculator jumped between all these structures, which is the likely cause of any warning on its trajectory's energy.", "known_errors": ["Against 15 barriers of small molecules on Ru, Rh, Ir and NiAl, derived from measurements (three are those of functionals that match molecular beams, one of them RPBE), the mean absolute error was 0.41 eV (46% of the mean size) in rev-vdW-DF2, 0.50 (55%) in r²SCAN+rVV10, 0.35 (39%) in optB88-vdW and 0.16 (18%) in RPBE. On average rev-vdW-DF2 put the 7 from the gas 0.56 eV (77%) too low, the 5 splittings on the surface 0.29 eV (31%) too low and the 3 recombinations 0.28 eV (22%) too high. In rev-vdW-DF2, 29 differences between them of over 0.2 eV (0.87 on average) were 58% off, and 86% had the right sign. So rev-vdW-DF2 missed our pass mark (0.2 eV and 25%, with differences under 50% off and 85% right in sign). RPBE met it. Trends between faces are barely tested. No measured case had a halogen, a precursor or a large ligand, or was on Mo or a silicide.", "A random 162 steps were searched again on PET-MAD alone, about three times as hard and from another seed. In rev-vdW-DF2 its top was over 0.1 eV lower (about 14% of a typical barrier) in 24, and that much higher in 11. Only 10 of the lower ones were converged saddles that lead to the products, and those were at most 0.5 eV lower.", "As a test of the program alone, VASP made r²SCAN+rVV10 single points on the same structures for 1099 steps of smaller fragments without spin. Its barriers differed from our DFT code's by a mean 0.004 eV (0.6% of their mean size), and by at most 0.03."], "outcome": "The top is a saddle that was converged on DFT's forces, with a negative curvature along its mode. DFT relaxations from its two sides gave the structures before and after it. Those could stop at 0.05 eV/Å, so either may be a shelf and no true minimum.", "top_above_the_reactants_eV": {"rev-vdW-DF2": 1.28, "r²SCAN+rVV10": 1.32, "optB88-vdW": 1.24, "RPBE": 1.29, "range": "0.08 eV, 6% of their mean size (0.08 eV without RPBE)"}, "top_above_the_free_molecule_eV": {"rev-vdW-DF2": -1.13, "r²SCAN+rVV10": -1.25, "optB88-vdW": -1.05, "RPBE": -0.33, "range": "0.92 eV, 98% of their mean size (0.20 eV without RPBE)", "signs": "agree"}, "reaction_energy_eV": {"rev-vdW-DF2": 0.03, "r²SCAN+rVV10": -0.04, "optB88-vdW": -0.06, "RPBE": -0.01, "range": "0.09 eV, of values near zero (0.09 eV without RPBE)", "signs": "too near zero to tell"}, "rates": {"about": "By transition-state theory, at kT/h over the highest in free energy of the top and the two sides, with no tunnelling, diffusion or count of equivalent paths. Where two fragments meet, a constant is per site, and is to be multiplied by both coverages. The adsorbate's atoms vibrate harmonically on a rigid slab, with imaginary modes and those under 50 cm⁻¹ raised to that, which understates the entropy of what is loosely bound.", "°C": [200, 300, 400], "forward": {"rev-vdW-DF2_zero_point_change_to_the_top_eV": -0.11, "rev-vdW-DF2_prefactor_over_the_top_at_300_°C_per_s": "1.5e+13", "log10_rate_constant_per_s": {"rev-vdW-DF2": [0.7, 2.9, 4.5], "r²SCAN+rVV10": [0.3, 2.6, 4.2], "optB88-vdW": [1.1, 3.3, 4.8], "RPBE": [0.6, 2.9, 4.5], "range": [0.8, 0.7, 0.6], "range_without_RPBE": [0.8, 0.7, 0.6]}}, "backward": {"rev-vdW-DF2_zero_point_change_to_the_top_eV": -0.01, "rev-vdW-DF2_prefactor_over_the_top_at_300_°C_per_s": "8.3e+12", "log10_rate_constant_per_s": {"rev-vdW-DF2": [-0.3, 2.0, 3.6], "r²SCAN+rVV10": [-1.5, 1.1, 2.8], "optB88-vdW": [-0.9, 1.5, 3.2], "RPBE": [-0.9, 1.6, 3.3], "range": [1.2, 0.9, 0.8], "range_without_RPBE": [1.2, 0.9, 0.8]}}, "from_the_gas": {"about": "Of an ideal gas that is trapped at every collision, and then either leaves or takes this step, on 15 sites a nm².", "collisions_per_site_and_s_at_10_Pa": [16000.0, 14000.0, 13000.0], "log10_chance_per_collision": {"rev-vdW-DF2": [0.0, 0.0, 0.0], "r²SCAN+rVV10": [0.0, 0.0, 0.0], "optB88-vdW": [0.0, 0.0, 0.0], "RPBE": [-0.3, -0.7, -1.0], "range": [0.3, 0.7, 1.0], "range_without_RPBE": [0.0, 0.0, 0.0]}}}, "in_rev-vdW-DF2": {"apart": {"C2H2*": "C to 2 Hf and 1 Si (×2)", "CH*": "C to 2 Hf and 1 Si"}, "along_the_path": {"before": {"eV_against_the_top_on_the_structures_mesh": -1.25, "parting_C1–C3_Å": 1.47, "bonded": "C to 2 Hf and 1 Si (×2)"}, "top": {"eV_against_the_top_on_the_structures_mesh": 0.0, "parting_C1–C3_Å": 2.31, "bonded": "C to 2 Hf and 1 Si (×2)"}, "after": {"eV_against_the_top_on_the_structures_mesh": -0.49, "parting_C1–C3_Å": 3.28, "bonded": "C to 3 Hf and 1 Si; C to 2 Hf and 1 Si"}}, "at_the_top": {"bonds_to_the_slab_Å": {"C1–Si(s)": [2.15], "C1–Hf(s)": [2.18, 2.18], "C3–Si(s)": [1.87], "C3–Hf(s)": [2.14, 2.56]}, "own_bonds_Å": {"C1–H2": 1.1, "C3–H4": 1.1}, "bader_charge_e": -2.35, "bader_charges_e": {"C1": -1.08, "H2": 0.07, "C3": -1.39, "H4": 0.06}, "work_function_eV": {"clean": 4.4, "with_it": 4.36}, "d_band_centre_of_the_bonded_atoms_when_clean_eV": 1.4, "largest_move_of_a_slab_atom_Å": 0.27, "wavenumbers_cm-1": "314i 211 322 462 501 539 559 684 771 805 3008 3044", "structure_Å": "C1 0.00 0.00 0.74; H2 -0.27 0.17 1.79; C3 2.07 1.00 1.01; H4 1.83 1.07 2.08; Hf(s) 0.30 1.55 -0.76; Hf(s) -0.37 -1.76 -0.50; Si(s) 1.96 -0.65 0.13; Hf(s) 3.50 1.77 -0.38"}}, "notes": ["No barrier was sought between the gas and its adsorbed state."], "run_times": ["a search for a fragment's poses with the learned potential PET-MAD (52 atoms): 118 s on 16 vCPUs (Intel Xeon).", "a search for a step's saddles with the learned potential PET-MAD (52 atoms): 806 s on 16 vCPUs (Intel Xeon).", "rev-vdW-DF2 search for a saddle and its ends in our DFT code, with the learned potential PET-MAD choosing the steps (52 atoms): 1,595 s on 16 vCPUs (Intel Xeon).", "rev-vdW-DF2 relaxation of a slab in our DFT code (48 atoms): 69 s on 16 vCPUs (Intel Xeon).", "rev-vdW-DF2 single point on a slab in our DFT code, with a search for lower electronic states, 3 runs (48 to 52 atoms): 25 to 248 s each on 16 vCPUs (AMD EPYC, Intel Xeon).", "r²SCAN+rVV10 single point on a slab in our DFT code, with a search for lower electronic states, 2 runs (48 to 52 atoms): 90 to 99 s each on 16 vCPUs (AMD EPYC).", "optB88-vdW single point on a slab in our DFT code, with a search for lower electronic states, 2 runs (48 to 52 atoms): 50 to 56 s each on 16 vCPUs (AMD EPYC).", "RPBE single point on a slab in our DFT code, with a search for lower electronic states, 2 runs (48 to 52 atoms): 24 to 25 s each on 16 vCPUs (AMD EPYC).", "searches for saddles and their ends with a learned potential, and not DFT (52 atoms): 13 s on one shared H100.", "rev-vdW-DF2 force constants of an adsorbate by finite differences in our DFT code (52 atoms): 938 s on 16 vCPUs (Intel Xeon)."]}